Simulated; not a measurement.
{"formula": "FeCoPd4", "space_group": "P4/mmm", "property": "electric field gradients and quadrupole couplings", "method": {"name": "r²SCAN", "program": "our DFT code", "known_error": "In our tests on 74 crystals, none a known magnet or with a U, 83 quadrupole couplings lay typically 10% from the measured ones, but small ones can be far off, and in four salts with nearly degenerate d orbitals Fe's Mössbauer splittings were mostly 1.6 to 3 times too large."}, "notes": ["The gradients are for atoms at rest. Vzz is the tensor's principal value of largest size. A coupling is the size of eQVzz/h, for the isotope's tabulated quadrupole moment Q (Stone, IAEA, INDC(NDS)-0833, 2021). A site's number counts its element's sites in the structure's order.", "The gradients are those of the magnetic state, whose order, uneven filling of the orbitals or slight distortion can give a site a gradient or an asymmetry that the structure's symmetry forbids. Where it makes a site's atoms differ, the largest is given. An NQR line leaves out the hyperfine field of that order, which would split it.", "The remaining notes are on the crystal's structure and ground state.", "r²SCAN puts the magnetic metals Cr, Fe and Co too low in energy beside many of their compounds, so one that has been made can seem unstable, most of all where that element is among its competing phases.", "r²SCAN can give a metal moments that are too large, or that the real one lacks, and can choose the wrong order."], "caution": "Some of these results are doubtful; see the notes after them.", "values": {"sites": {"Fe": {"Vzz_1e21_V_per_m2": 2.73, "asymmetry": 0.0}, "Co": {"Vzz_1e21_V_per_m2": -4.76, "asymmetry": 0.0, "Vzz_axis": "along c", "isotope": "59Co", "quadrupole_coupling_size_MHz": 48.4, "highest_NQR_line_MHz": 10.4}, "Pd1": {"Vzz_1e21_V_per_m2": 2.4, "asymmetry": 0.0, "isotope": "105Pd", "quadrupole_coupling_size_MHz": 38.2, "highest_NQR_line_MHz": 11.5}, "Pd2": {"Vzz_1e21_V_per_m2": 4.05, "asymmetry": 0.0, "isotope": "105Pd", "quadrupole_coupling_size_MHz": 64.7, "highest_NQR_line_MHz": 19.4}}}, "structure": {"cell": {"a": 2.724, "c": 11.3}, "sites": [["Fe", "1a", 0, 0, 0], ["Co", "1d", 0.5, 0.5, 0.5], ["Pd", "2g", 0, 0, 0.3427], ["Pd", "2h", 0.5, 0.5, 0.1591]], "relaxed_in": "r²SCAN", "starting_structure": "a calculated one from the Alexandria database"}, "ground_state": {"method": "r²SCAN", "program": "our DFT code", "energy_above_hull_meV_per_atom": 30, "magnetic_order": "ferromagnetic"}, "notes_on_the_results": {"notes": ["By Löwdin's projections, Co's d orbitals hold 7.58 electrons, and dxy + dx²−y² − (dxz + dyz)/2 − dz² is −0.12, with z along the axis of Vzz. These counts move charge from anions to cations, so they compare only between sites with like neighbours, and to about 0.03 electron. A positive imbalance makes Vzz more positive, but uneven p orbitals, which aren't counted, often outweigh it.", "The gradient at Pd1 and Pd2 is what is left of large parts that cancel. In our repeats of gradients over 0.3 × 10²¹ V/m² that passed our other checks, our DFT code's and VASP's sizes differed by over a quarter at 3 of 36 sites of Pd and 12 of 55 of Pt.", "At Fe, Pd1 and Pd2, a coarser mesh of k-points may change the gradient by up to a quarter, or by 0.04 × 10²¹ V/m² where it is small."]}, "run_times": {"this_property": ["Our DFT code, r²SCAN single point with electric field gradients, 2 runs (6 atoms, spin-polarised): 41 s (2,312 k-points) and 61 s (4,410 k-points) on 16 vCPUs (AMD EPYC).", "Our DFT code, r²SCAN single point (6 atoms, 1,296 k-points, spin-polarised): 2.3 min on 4 vCPUs (Intel Xeon).", "Together these used 36 vCPU-minutes."]}}